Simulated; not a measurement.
{"material": "amorphous Tb₀.₈Si₀.₂O₀.₉₇N₀.₄₂ on monolayer MoS₂", "family": "amorphous insulators on monolayer channels", "design": {"channel": "MoS2", "host": "Tb", "guest": "Si", "share": 0.2, "nitrogen": 0.3}, "what": "band alignment of amorphous Tb₀.₈Si₀.₂O₀.₉₇N₀.₄₂ and monolayer MoS₂, as the mean of 16 stacks", "method": "A stack is periodic, with one perfect trigonal prismatic sheet of 12 formula units between the two faces of a film of the insulator. The film was melted and quenched alone by the learned potential PET-MAD, with every mass set to 25 u, and four hydrogens on each face, which extra anions balance (two H₂O in an oxide). Restraints kept it within 21 Å, the anions apart, and each hydrogen on an anion near its face. That potential, with D3's dispersion, laid the sheet on the film and set the stack's height. Then r²SCAN+rVV10 relaxed its atoms for up to about eight steps at Γ, and r²SCAN at one other k-point lined up the sheet and the film's middle by the potentials at their atoms. The insulator's edges are medians over 6 cells of the glass alone, which PET-MAD quenched and r²SCAN relaxed. They are from PBE0 with 1/ε∞ of exact exchange, in one snapshot of PET-MAD's zero-point and 300 K vibrations. The sheet is cut from the 2H crystal, as r²SCAN+rVV10 relaxes that. Its edges are the free sheet's in HSE06, each moved as spin–orbit coupling moves r²SCAN's. The code is our DFT code, but for the crystal, the spin–orbit shifts and the glass's ε∞, which are VASP's. The optical permittivity is from r²SCAN in VASP.", "check_against_measurements": {"summary": "This method failed its check, against 20 barriers for holes by photoemission on MoS₂ and WS₂ of one or more layers. A change of insulator was 1.31 eV off (root mean square), where 0.5 was allowed and predicting no change gives 1.28. The values were 1.0 eV off, and the worst, one each of TiO₂ and ZnO, 2.5 eV. Three changes of channel on silica were 0.95 eV off, against 0.57. Six conduction edges by internal photoemission were from 0.4 eV too low to 1.4 eV too high. These figures are from before hydrogen was tethered to the anions in the melt. The channel's gap, which the barrier for electrons subtracts, is unchecked, as are the density, the permittivity and the bonds.", "properties": {}}, "known_limit": "Where our DFT code holds a lanthanide's 4f shell in the core, it uses pslibrary's PAW files with an added f projector. That projector was set by agreement with VASP, so a repeat in VASP isn't wholly independent.", "caveats": ["The barriers rest on the dipoles of the film's faces, which the potential and the assumed amount of hydrogen set, and the standard errors leave that out. The potential feels no long-range field, and nothing keeps a film unpolarised. So a stack's barriers are for the film's middle, between faces whose own can differ by 2 eV. An insulator that is grown on a sheet may meet it quite differently, and its screening of the sheet's gap isn't included.", "A stack has a gap if r²SCAN gives it over 0.3 eV at its one k-point. The others are averaged in, and the mean is unsound if they are the majority.", "The learned potential treated Tb as Y. DFT has Tb with its 4f shell in the core, so the edges leave out any 4f levels.", "By our own rule, a cell is partly crystallised if its cations' strongest Bragg peak is over half a perfect crystal's. Glassy ones have 0.15 to 0.4 of it, and some lie between.", "The hybrid's gaps of these glasses can miss those of real films by about 2 eV either way. Silica's is 9.9 eV against a measured 8.9 (Afanas'ev and Stesmans, 2000).", "The quick quench leaves defects in some films, such as molecules of water, or silicon with under four anions."], "percent_of_stacks_with_a_gap": 25.0, "channel_gap_ev": 2.088, "values": {"electron_barrier_ev": null, "hole_barrier_ev": null, "insulator_gap_ev": 4.169, "density_g_cm3": 7.168, "optical_permittivity": 4.253}, "standard_errors_of_sampling": {"electron_barrier_ev": 0.087, "hole_barrier_ev": 0.078, "insulator_gap_ev": 0.082, "density_g_cm3": 0.085, "optical_permittivity": 0.042}, "standard_deviation_between_stacks_ev": 0.223, "with_the_glass_edges_from": {"r2scan": {"electron_barrier_ev": null, "hole_barrier_ev": null}, "hse06": {"electron_barrier_ev": null, "hole_barrier_ev": null}, "dielectric_dependent_pbe0_at_rest": {"electron_barrier_ev": null, "hole_barrier_ev": null}}, "partly_crystallised_but_counted_with_the_rest": {"stacks": "0 of 16", "cells_of_the_glass": "0 of 6"}, "estimate_for_four_sheets": {"how": "No such stack was calculated. Four free sheets' edges are placed by the potentials at their outermost sheet's atoms, in the monolayer's line-up. They are from a 6×6 k-mesh, which can widen the gap by about 0.1 eV.", "electron_barrier_ev": null, "hole_barrier_ev": null, "channel_gap_ev": 1.541}, "definitions": "The barrier for holes is the channel's valence edge less the insulator's, and that for electrons is the insulator's conduction edge less the channel's. By our own rule, the glass's valence edge passes over one filled level for every 20 anions, which in oxides usually puts it 0.2 to 0.7 eV under the highest, and with nitrogen can put it further. Its conduction edge passes over up to as many empty levels that are spread over fewer than ten atoms.", "notes_on_the_results": {"why_null": "Most of this design's stacks have no gap, so charge can cross their interfaces and pin the line-up. The mean barriers are left null, as are those of each stack with no gap."}, "run_times": ["r²SCAN and HSE06 on the channel in our DFT code, 2 runs (3 to 12 atoms): 8 to 30 s each on 16 vCPUs (AMD EPYC, Intel Xeon).", "melt, quench and vibrations of the glass with PET-MAD, 6 runs (103 atoms): 1,959 to 2,384 s each on 4 vCPUs (AMD EPYC).", "r²SCAN relaxation of the glass in our DFT code, 6 runs (103 atoms): 159 to 910 s each on 16 vCPUs (AMD EPYC, Intel Xeon).", "levels of the glass in our DFT code, once with HSE06 and twice with dielectric-dependent PBE0, 6 runs (103 atoms): 219 to 368 s each on 16 vCPUs (AMD EPYC).", "melt and quench of the film with PET-MAD, 16 runs (131 atoms): 889 to 2,569 s each on 4 vCPUs (AMD EPYC, Intel Xeon).", "relaxation of the sheet on the film with PET-MAD and D3, 16 runs (167 atoms): 389 to 765 s each on 4 vCPUs (AMD EPYC).", "r²SCAN+rVV10 relaxation of the stack in our DFT code, 16 runs (167 atoms): 89 to 169 s each on 16 vCPUs (AMD EPYC, Intel Xeon)."]}